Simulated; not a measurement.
{"fragment": "Mo((CH3)3CN)2(N(CH3)2)", "formula": "MoC10H24N3", "face": "Mo₅Si₃(110)", "about": "Part of a network of reactions for the thermal atomic layer deposition of Mo5Si3 on itself. The slab was cut from the crystal at rev-vdW-DF2's lattice (a = 9.661, c = 4.905 Å), and is 6.8 Å thick, with its lowest 39% of atoms held and Si outermost. In rev-vdW-DF2 it had the lowest surface energy of 18 endings of 3 low-index faces that aren't polar, each in its smallest cell, at chemical potentials midway between those of the film's equilibria with its two neighbouring solids. In rev-vdW-DF2's tests of this slab with Cl, CO and an adatom, a finer k-mesh than the energies' moved an energy of adsorption by up to 0.01 eV (0.7%), a wider cell (where the site was the same) by 0.010 eV (0.5%), and more held layers by 0.11 eV (5.8%), where the percentages are of those energies' mean size.", "method": "Plane-wave PAW DFT. rev-vdW-DF2 made the structures and vibrations, from starts that learned potentials proposed, and r²SCAN+rVV10, optB88-vdW and RPBE are single points on those structures. optB88-vdW is close kin to rev-vdW-DF2, so their agreement shows little, and RPBE has no dispersion, so it binds large fragments too weakly. A star marks what is adsorbed. Each fragment is alone in its cell on a clean face, where a film that grows is crowded and rough. Energies are electronic, with no zero-point energy unless they say so. The slab is Mo50Si40, with its lowest 35 atoms held, in a cell of 1.68 nm² by 25 Å, with a dipole correction. Its k-mesh is 2×2 shifted for structures and 3×3 shifted for energies, which are extrapolated from a Gaussian smearing of 0.2 eV. Each energy had a search for lower electronic states. rev-vdW-DF2's also tested for a magnet, and the other methods have spin only where it found one. Free molecules and solids were relaxed in rev-vdW-DF2 too, in cells and meshes of their own, and each method has one cutoff for them and the slab. Atoms count as bonded within 1.22 times the sum of their covalent radii plus 0.1 Å, and hollows of different stacking aren't told apart. Wavenumbers are with the slab held still, so by the reduced mass the stretch of a bond to one of its atoms is too low, by up to about half where that atom is much the lighter.", "search": "The learned potential PET-MAD relaxed 112 starts, which were made by docking it at random sites. It then tried 96 changes to the lowest. Another learned potential relaxed 144 more starts. DFT relaxed 4 of the proposed structures.", "known_errors": ["Against 9 binding energies of H, O and small molecules on Ru, Rh and Ir, derived from measurements, the mean absolute error was 0.33 eV (29% of the mean size) in rev-vdW-DF2, 0.49 (43%) in r²SCAN+rVV10, 0.33 (29%) in optB88-vdW and 0.29 (25%) in RPBE. In rev-vdW-DF2, all of them were too strong. RPBE's error is mostly that of NH₃ and two alkanes, which it binds too weakly or not at all. In rev-vdW-DF2, 7 differences between them of over 0.2 eV (0.61 on average) were 25% off, and 100% had the right sign. So rev-vdW-DF2 missed our pass mark (0.2 eV and 25%, with differences under 50% off and 85% right in sign). Trends between faces are barely tested. No measured case had a halogen, a precursor or a large ligand, or was on Mo or a compound.", "In all 26 whole reactions that were checked against tabulated enthalpies (of metal halides, carbonyls and RuO₄), all four methods put the way from the gaseous precursor to the film too far uphill, by a mean 1.6 to 1.9 eV a molecule (47% to 57% of the mean size). Their spread doesn't show this error, and how it's shared among the steps is unknown.", "A random 75 early fragments were searched again, about three times as hard and from another seed. In rev-vdW-DF2 that found a state over 0.1 eV lower (3% of a mean formation energy) in 6 of them, by at most 0.8 eV. The larger ones among them had had about 50 to 65 starts on PET-MAD, where later ones have 112."], "first_starts_that_became_something_else_on_PET-MAD": {"Mo((CH3)3CN)2* + N(CH3)2*": 5, "Mo((CH3)3CN)(N(CH3)2)* + (CH3)3CN*": 5, "Mo(N(CH3)2)* + 2 (CH3)3CN*": 1}, "formation_energy_eV": {"reaction": "Mo(solid) + 10 CH4(g) + 3 NH3(g) → Mo((CH3)3CN)2(N(CH3)2)* + 12.5 H2(g)", "rev-vdW-DF2": 6.3, "r²SCAN+rVV10": 7.29, "optB88-vdW": 5.92, "RPBE": 10.96, "range": "5.04 eV, 66% of their mean size (1.37 eV without RPBE)", "signs": "agree"}, "in_rev-vdW-DF2": {"bonded": "Mo to 3 Mo and 3 Si; N to 2 Mo; N to 1 Si", "bonds_to_the_slab_Å": {"Mo1–Si(s)": [2.44, 2.91, 2.93], "Mo1–Mo(s)": [3.03, 3.41, 3.44], "N29–Mo(s)": [2.1, 2.23], "N34–Si(s)": [1.88]}, "own_bonds_Å": {"C2–C6": 1.54, "C6–C7": 1.54, "C6–C11": 1.54, "Mo1–N15": 1.77, "C6–N15": 1.46, "C16–C20": 1.53, "C20–C21": 1.53, "C20–C25": 1.54, "Mo1–N29": 2.14, "C20–N29": 1.52, "Mo1–N34": 2.35, "C30–N34": 1.48, "N34–C35": 1.48}, "bader_charge_e": -0.77, "bader_charges_e": {"Mo1": 1.3, "C2": 0.01, "C6": 0.36, "C7": 0.03, "C11": 0.02, "N15": -0.97, "C16": 0.01, "C20": 0.31, "C21": 0.0, "C25": -0.0, "N29": -1.15, "C30": 0.29, "N34": -1.32, "C35": 0.29}, "work_function_eV": {"clean": 4.94, "with_it": 3.81}, "d_band_centre_of_the_bonded_atoms_when_clean_eV": -0.34, "largest_move_of_a_slab_atom_Å": 0.32, "poses_and_their_eV_above_it_on_the_structures_mesh": [["Mo to 3 Mo and 3 Si; N to 2 Mo; N to 1 Si", 0.0], ["Mo to 3 Mo and 3 Si; N to 2 Si; N to 2 Mo", 0.01], ["Mo to 3 Mo and 3 Si; N to 2 Si; N to 2 Mo", 0.03], ["Mo to 3 Mo and 3 Si; N to 2 Si; N to 2 Mo; N to 1 Mo", 0.09]], "structure_Å": "Mo1 0.00 0.00 1.11; C2 0.72 -3.41 3.26; H3 1.75 -3.03 3.26; H4 0.57 -4.01 2.36; H5 0.61 -4.08 4.13; C6 -0.34 -2.30 3.35; C7 -0.22 -1.60 4.72; H8 0.79 -1.20 4.88; H9 -0.43 -2.34 5.52; H10 -0.94 -0.78 4.82; C11 -1.72 -2.97 3.19; H12 -2.54 -2.31 3.49; H13 -1.76 -3.86 3.83; H14 -1.88 -3.29 2.15; N15 -0.13 -1.30 2.31; C16 3.09 -0.64 3.00; H17 3.81 -1.27 2.46; H18 3.52 -0.39 3.99; H19 2.17 -1.20 3.15; C20 2.80 0.65 2.23; C21 4.12 1.39 2.05; H22 3.99 2.35 1.51; H23 4.86 0.78 1.52; H24 4.53 1.62 3.04; C25 1.87 1.54 3.07; H26 1.64 2.48 2.54; H27 0.92 1.02 3.31; H28 2.35 1.78 4.02; N29 2.11 0.29 0.91; C30 -1.71 2.24 2.80; H31 -1.06 2.99 2.33; H32 -1.24 1.90 3.74; H33 -2.68 2.72 3.04; N34 -1.93 1.08 1.91; C35 -2.84 0.17 2.65; H36 -3.00 -0.76 2.09; H37 -3.81 0.66 2.82; H38 -2.39 -0.07 3.62; Mo(s) -0.82 1.10 -2.01; Si(s) 0.19 -1.14 -1.03; Mo(s) -2.50 -1.01 -1.03; Mo(s) 1.84 1.42 -0.83; Si(s) -0.27 2.67 -0.03; Si(s) -2.38 1.39 0.11; Mo(s) 3.01 -0.92 -0.73"}, "run_times": ["a search for a fragment's poses with the learned potential PET-MAD (128 atoms): 1,954 s on 16 vCPUs (Intel Xeon).", "relaxations with a learned potential, and not DFT (128 atoms): 42 s on one shared H100.", "rev-vdW-DF2 relaxation of a slab, 5 runs (90 to 128 atoms): 49 to 629 s each on 16 vCPUs (AMD EPYC, Intel Xeon).", "rev-vdW-DF2 single point on a slab, with a search for lower electronic states, 4 runs (90 to 128 atoms): 79 to 846 s each on 16 vCPUs (AMD EPYC, Intel Xeon).", "r²SCAN+rVV10 single point on a slab, with a search for lower electronic states, 2 runs (90 to 128 atoms): 182 to 315 s each on 16 vCPUs (AMD EPYC, Intel Xeon).", "optB88-vdW single point on a slab, with a search for lower electronic states, 2 runs (90 to 128 atoms): 159 to 248 s each on 16 vCPUs (Intel Xeon).", "RPBE single point on a slab, with a search for lower electronic states, 2 runs (90 to 128 atoms): 86 to 119 s each on 16 vCPUs (AMD EPYC).", "rev-vdW-DF2 force constants of an adsorbate by finite differences in the DFT code, 7 runs (128 atoms): 624 to 1,378 s each on 16 vCPUs (AMD EPYC, Intel Xeon)."]}